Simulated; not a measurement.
{"formula": "Rb5RuO4", "space_group": "P4/nmm", "property": "electric field gradients and quadrupole couplings", "method": {"name": "r²SCAN+rVV10", "program": "dft", "known_error": "These runs use the DFT code's usual PAW data, as the ground state did."}, "notes": ["The gradients are for atoms at rest. Vzz is the tensor's principal value of largest size. A coupling is the size of eQVzz/h, for the isotope's tabulated quadrupole moment Q (Stone, IAEA, INDC(NDS)-0833, 2021). A site's number counts its element's sites in the structure's order.", "The gradients are those of the magnetic state, whose order, uneven filling of the orbitals or slight distortion can give a site a gradient or an asymmetry that the structure's symmetry forbids. Where it makes a site's atoms differ, the largest is given. An NQR line leaves out the hyperfine field of that order, which would split it.", "The gradient at Ru depends on how its open d shell is filled, which spin–orbit coupling, left out here, can change. In our tests on four salts of Fe with nearly degenerate d orbitals, the splittings were mostly 1.6 to 3 times too large.", "The remaining notes are on the crystal's structure and ground state.", "Without a U, r²SCAN+rVV10 can turn an insulating oxide or halide with moments into a metal.", "r²SCAN+rVV10 can give a metal moments that are too large, or that the real one lacks, and can choose the wrong order."], "caution": "Some of these results are doubtful; see the notes after them.", "structure": {"origin_choice": 2, "cell": {"a": 8.961, "c": 8.421}, "sites": [["Rb", "2c", 0.25, 0.25, 0.1125], ["Rb", "8j", 0.0189, 0.0189, 0.8022], ["Ru", "2a", 0.75, 0.25, 0], ["O", "8i", 0.25, 0.5383, 0.0127]], "relaxed_in": "r²SCAN+rVV10", "starting_structure": "a calculated one from the Alexandria database"}, "values": {"sites": {"Rb1": {"Vzz_1e21_V_per_m2": 10.3, "asymmetry": 0.0, "Vzz_axis": "along c", "isotope": "87Rb", "quadrupole_coupling_size_MHz": 33.3, "highest_NQR_line_MHz": 16.7}, "Rb2": {"Vzz_1e21_V_per_m2": -5.67, "asymmetry": 0.51, "Vzz_axis": "at right angles to c", "isotope": "87Rb", "quadrupole_coupling_size_MHz": 18.3, "highest_NQR_line_MHz": 9.54}, "Ru": {"Vzz_1e21_V_per_m2": 4.64, "asymmetry": 0.0, "isotope": "101Ru", "quadrupole_coupling_size_MHz": 51.6, "highest_NQR_line_MHz": 15.5}, "O": {"Vzz_1e21_V_per_m2": -1.89, "asymmetry": 0.86, "isotope": "17O", "quadrupole_coupling_size_MHz": 1.17, "highest_NQR_line_MHz": 0.317}}}, "ground_state": {"method": "r²SCAN+rVV10", "program": "dft", "energy_above_hull_meV_per_atom": 54, "magnetic_order": "antiferromagnetic", "kind_of_order_is_decided_in_this_method": false}, "notes_on_the_results": {"notes": ["At Ru and O, a coarser mesh of k-points may change the gradient by up to a quarter, or by 0.04 × 10²¹ V/m² where it is small.", "Where the asymmetry is near 1, Vzz's sign and axis say little.", "The remaining notes are on the crystal's structure and ground state.", "The magnetic order is undecided, since the lowest states are too close to rank with confidence.", "The ground state leaves out spin–orbit coupling, which is strong on Ru, and can change or remove the moments, and with them the order and any gap."]}, "run_times": {"this_property": ["r²SCAN+rVV10 single point with electric field gradients (40 atoms, 72 k-points, spin-polarised): 63 s on 16 vCPUs (Intel Xeon).", "r²SCAN+rVV10 single point with electric field gradients on a coarser k-mesh as a check (40 atoms, 64 k-points, spin-polarised): 79 s on 16 vCPUs (Intel Xeon).", "Together these used 38 vCPU-minutes."]}}